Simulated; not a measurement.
{"formula": "Y3CuGeSe7", "space_group": "P6_3", "property": "point defect", "of": {"defect": "Cr on Cu's site"}, "method": {"name": "r²SCAN supercell at one k-point, searched from several starting structures in PBEsol, corrected for its size, and set against HSE06's band edges", "program": "VASP 6.6.1, with our DFT code for the band edges and the permittivity, and pydefect 0.10.1 for the correction", "known_error": "Twenty-nine levels of Ti to Cu, nearly all in tetrahedral semiconductors, were 0.2 eV from measured ones on average, but both in gaps of over 3.5 eV were 0.8 too high; formation energies were 0.5 eV off for Schottky and Frenkel pairs, nearly all in halides, and a like calculation of neutral oxygen vacancies was 0.8 eV off."}, "notes": ["Charges from +3 to −3 were calculated, in a supercell of 48 atoms whose images lie 10.3 Å apart. There, at one mean-value k-point, away from Γ, VASP relaxed 42 defect structures with PBEsol, and then, with r²SCAN, the best at each charge that the defect held. A relaxation stops, often at its first step in the second functional, once it is predicted to gain under 4 meV more in the first or 8 meV in the second, and that gain is counted. One that runs out of steps may have up to 50 meV left. The size correction (after Kumagai and Oba) uses a static permittivity of 16.2 to 16.9 by axis.", "Where Cr has a partly filled d or f shell, its levels are less sure, since r²SCAN misplaces such a shell.", "The remaining notes are on the crystal's structure and ground state.", "r²SCAN puts Cu's and Ag's filled d levels too high, so such a compound's gap is typically 0.6 to 1.1 eV too narrow, and can close."], "caution": "Some of these results are doubtful; see the notes after them.", "values": {"host_band_gap_eV": 2.06, "stable_charges": [2, 1, 0], "further_charges_may_be_stable": true, "transition_levels": [{"charges": "+2/+1", "above_valence_band_eV": 1.09, "below_conduction_band_eV": 0.97}, {"charges": "+1/0", "above_valence_band_eV": null, "below_conduction_band_eV": null}], "formation_energy_with_fermi_level_at_valence_band_top_eV": {"+3": -0.43, "+2": -0.86, "+1": 0.23, "0": null}, "formation_energy_with_fermi_level_in_mid_gap_eV": 1.2, "growth_for_these_energies": {"favours_the_defect": "most", "chemical_potentials_from_elements_at_0_K_eV": {"Cr": -1.46, "Cu": -0.2}, "in_equilibrium_with": ["the phases into which the crystal would decompose, in its place", "elemental Ge", "solid GeSe₂ from the Materials Project", "solid Cu₅Ge₂Se₇ (structure by analogy)", "solid CrGeSe₃ (structure by analogy)"]}, "unpaired_electrons": {"+2": 3, "+1": 4}, "capture_of_a_carrier": {"charge_before": 1, "captures": "hole", "zero_phonon_line_eV": 1.09, "relaxation_energy_eV": 0.54, "mean_phonon_energy_meV": 17, "huang_rhys_factor": 32.6, "classical_barrier_to_nonradiative_capture_eV": 0.14, "emission_peak_if_radiative_eV": 0.55, "emission_width_at_300_K_eV": 0.4}}, "structure": {"cell": {"a": 10.267, "c": 6.18}, "sites": [["Y", "6c", 0.1406, 0.3573, 0], ["Cu", "2a", 0, 0, 0.4282], ["Ge", "2b", "1/3", "2/3", 0.5832], ["Se", "2b", "1/3", "2/3", 0.2038], ["Se", "6c", 0.0938, 0.5724, 0.7456], ["Se", "6c", 0.1064, 0.2615, 0.4491]], "relaxed_in": "r²SCAN", "starting_structure": "a calculated one from the Materials Project"}, "ground_state": {"method": "r²SCAN", "program": "our DFT code", "energy_above_hull_meV_per_atom": 9, "magnetic_order": "none"}, "notes_on_the_results": {"notes": ["Aligned by the mean electrostatic potential, HSE06's valence-band top lies 0.40 eV below r²SCAN's, and its conduction-band bottom 0.17 eV above r²SCAN's, whose gap is 1.49 eV with the supercell's settings. Unless it is said below, a deep level stays put while those edges move, so its depth changes by that edge's shift.", "The level (+1/0) isn't given: a further electron may well be held like the one before it, but this method can't show how deeply. It isn't known whether the defect can turn negative. It isn't clear whether one of its orbitals shifts with a band edge from r²SCAN to HSE06, which leaves its deepest level unsettled.", "At a charge of +2, with three unpaired electrons and 91% of the atoms' spin on one Cr, it has 6 Se at 2.54 to 2.72 Å and 1 Cu at 2.64 Å, where Cu had 3 Se at 2.34 Å, and lies 1.4 Å off the site, and one Cu atom has moved 0.9 Å away from the defect's site. At a charge of +1, with four unpaired electrons and 92% of the atoms' spin on one Cr, it has 5 Se at 2.55 to 2.82 Å and 1 Cu at 2.63 Å, where Cu had 3 Se at 2.34 Å, and lies 1.2 Å off the site, and one Cu atom has moved 0.7 Å away from the defect's site.", "These energies put the crystal 9 meV per atom above its competing phases of other formulas, which is within the functional's error, so it is taken as level with them, which narrows the chemical potentials' range or fixes them.", "At a charge of +1 the defect can capture a hole from the valence-band top, which frees 1.09 eV. The atoms then move, by 5.2 amu^½ Å in mass-weighted distance, and give 0.54 eV to phonons, so the emission peaks at 0.55 eV. Of that relaxation, 0.16 eV is the correction for the cell's size, mostly for the ions' polarisation beyond it. The motion and its forces are only those within the cell. By the forces that set off that motion, the phonons' mean energy is 17 meV, and so the Huang–Rhys factor is 33. That makes the band 0.22 eV wide at half its height in the cold, and 0.40 eV at 300 K. The two states' parabolas cross 0.14 eV up, which is the classical barrier to capture without light. Any error in HSE06's gap passes into these energies. Stiff modes rule the phonons' mean energy, so the Huang–Rhys factor is a lower bound. This isn't the light of a transition within Cr's own d or f shells, which wasn't calculated. In our tests in GaN, this method's emission peaks were 0.15 to 0.9 eV too low.", "These further numbers aren't settled. A state at a charge of −3 isn't counted, since a carrier is too loosely held for this method to be trusted on its energy. If it is counted, then by r²SCAN's own states, at +3, +2, +1, −1, −2 and −3, (+1/−3) lies 0.15 eV below the conduction-band bottom. A carrier in a wide orbital is counted from its band edge there, and moves with it from r²SCAN to HSE06. The energy of so spread an electron depends on the cell. At its one k-point, the perfect crystal's lowest empty level lies 0.18 eV above the conduction-band bottom.", "These numbers aren't settled, and are only for information. With the Fermi level at the valence-band top, the formation energy came out at 2.27 eV or less at a charge of 0. A bound isn't a run's energy, but that of the next charge with a weakly bound carrier added.", "With the Fermi level less than 0.43 eV above the valence-band top its energy is below zero, so it would form until it had pushed the Fermi level back.", "At a charge of +3, where it isn't stable, the last carriers may be the band's own, which only so small a cell holds near the defect. Only the nearest neighbours are listed, so longer bonds may be left out."]}, "run_times": {"this_property": ["Our DFT code, r²SCAN single point (24 atoms, 36 k-points): 33 s on 4 vCPUs (AMD EPYC).", "Our DFT code, HSE06 single point with band energies (24 atoms, 45 k-points, bands at 2 k-points): 3.8 min on 32 vCPUs (AMD EPYC).", "Our DFT code, r²SCAN single point with band energies (24 atoms, 45 k-points, bands at 4 k-points): 33 s on 4 vCPUs (AMD EPYC).", "Our DFT code, r²SCAN DFPT Γ-point phonons, permittivity and Born charges with their ground state (24 atoms, 45 k-points, further k-points of its own for the field's response): 3.3 min on 16 vCPUs (AMD EPYC).", "pydefect, finite-size charge corrections, 45 runs: 2 to 3 s each on 4 vCPUs (Intel Xeon), summing to 91 s.", "Its runs, timed or not, include those on the perfect crystal, and any on an element, but not those behind its hull of competing phases."]}}